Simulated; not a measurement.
{"material": "amorphous SiO₂/largely crystalline HfO₂ with an oxide layer of 75% Ba and 25% Ge", "family": "dipole layers between amorphous silica and largely crystalline hafnia", "design": {"dopant": "Ba", "codopant": "Ge", "share": 25}, "added_cations_1e14_per_cm2": {"Ba": 5.44, "Ge": 1.81}, "method": "Learned potentials made this structure. NEP89 quenched the two films, and PET-MAD relaxed them, and then, with every mass set to 25 u, melted the middle of the stack at 5000 K, held it at 3200 K for 4.5 ps, cooled it to 1400 K in 9 ps and then to 100 K, and relaxed it. r²SCAN at 500 eV (PAW, Γ point, dipole correction) then relaxed it for up to 12 steps, towards 0.12 eV/Å. Atoms tagged 0 stayed where the potentials put them, and those tagged 2 moved as one body. The undoped stacks' and crystalline oxides' values were calculated beforehand in the DFT code, with the same PAW files. A threshold shift is the vacuum step of a blank, which is the same stack with a layer of HfO₂, less this stack's.", "check_against_measurements": "This method missed its check: for six elements, differences between mean shifts were 0.32 V off, where 0.25 was allowed and predicting no change gives 0.44. That supports a large change's direction, and not its size. The other quantities are unchecked. No measured shift was compared for Ba. No measured shift was compared for Ge.", "limits": "There is no silicon channel, gate metal or fixed charge, and the layer was put at the interface by hand. The potentials have no explicit long-range electrostatics. PET-MAD's energies favour large dipoles more than r²SCAN's do, so it probably exaggerates differences between layers. The slab's free faces can set its gap. The melt's height is fixed by an assumed volume for each oxide, which the added thickness mostly repeats.", "note": "This is one small glass. Its step scatters from glass to glass by 0.6 to 1.2 V, depending on the layer, so only the mean of many is a prediction. A state's shares are as the DFT code divides it among the atoms, and another division would give other shares.", "zero_of_the_shifts": "The blank only adds HfO₂ to HfO₂, which should shift nothing, yet its vacuum step lies 0.26 ± 0.05 V from that of the stack with no layer, for an unknown cause. So the zero of these shifts is unsure by about that much, and those from the blank were mostly more negative than the measured ones.", "threshold_shift_of_all_cells_V": {"mean": -1.152, "standard_error": 0.093, "cells": 126, "mean_from_the_stack_with_no_layer": -0.889}, "r2SCAN": {"vacuum_step_hafnia_less_silica_eV": 0.482, "slab_gap_eV": 3.496, "highest_filled_state_shares": {"O": 0.95, "Si": 0.0, "Hf": 0.05, "Ge": 0.0, "Ba": 0.0}, "lowest_empty_state_shares": {"O": 0.62, "Si": 0.18, "Hf": 0.01, "Ge": 0.01, "Ba": 0.18}, "threshold_shift_V": -2.343, "largest_force_left_eV_per_angstrom": 0.072, "dopants": {"Ba": {"effective_coordination_number": 4.99, "oxygen_bond_angstrom": 2.698, "share_of_its_oxygens_on_Si": 0.5, "share_of_its_oxygens_on_Hf": 0.42}, "Ge": {"effective_coordination_number": 3.93, "oxygen_bond_angstrom": 1.776, "share_of_its_oxygens_on_Si": 0.14, "share_of_its_oxygens_on_Hf": 0.57}}, "Si_O_Si_bridges": 44, "oxygens_on_one_Si": 8, "O_O_bonds": 0}, "structure_from_the_learned_potentials": {"cell_angstrom": [10.5, 10.5, 29.0], "elements": "O O O O Si O Si O O O O O Si O O Si Si Si O Si Si O O O Si O Si O O Si O O O Si O O O O O Si Si O O Si O O O O O Si Si O O O O O O Si Si O Si O O O Si Si O O Si O O Si O Hf Hf O O O O O O O O O O O O Hf O O Hf Hf O O O Hf Hf O O Hf O Hf Hf O Hf Hf Hf Hf O O Hf O Hf O O O O O O O O O O Hf O O O O Hf Hf Hf Hf O O O O Hf O Hf O O Hf O O O O O O O Ge Ba O Ba O O O O Ba Ba Ba Ba Ge", "tags": "010011110010000101000110111100010010000011101100100010111111000110101101212112222211122112221222111211121121112222121111211121222112122222212111111111111111111111", "positions_angstrom": [[7.958, 3.794, 7.377], [6.18, 8.528, 9.737], [5.118, 6.359, 5.076], [9.864, 5.05, 5.826], [2.886, 9.72, 9.225], [0.535, 2.83, 9.266], [2.7, 3.338, 11.116], [8.075, 4.353, 13.992], [9.252, 0.925, 7.528], [0.346, 1.408, 5.395], [4.197, 2.819, 11.402], [6.62, 9.999, 7.39], [1.799, 3.466, 8.339], [5.679, 4.941, 7.165], [5.818, 0.955, 5.218], [1.42, 8.216, 11.388], [1.825, 1.175, 6.072], [6.224, 7.272, 13.672], [1.164, 7.209, 6.283], [4.845, 2.131, 5.768], [5.746, 4.946, 5.533], [6.214, 3.431, 9.482], [6.406, 7.218, 12.013], [1.703, 10.051, 6.078], [0.983, 1.424, 9.977], [2.115, 6.97, 12.153], [6.537, 4.26, 13.639], [6.465, 3.934, 12.008], [5.318, 7.782, 7.406], [0.31, 5.913, 6.857], [3.46, 8.271, 5.732], [1.646, 2.059, 11.354], [8.858, 8.914, 8.557], [5.643, 9.071, 8.34], [2.793, 8.916, 10.631], [2.117, 8.838, 8.157], [7.311, 4.863, 5.068], [4.976, 3.59, 5.016], [1.847, 2.175, 7.36], [2.095, 8.552, 6.558], [9.563, 7.562, 9.203], [0.943, 9.32, 12.417], [6.143, 1.326, 11.334], [9.296, 1.217, 5.898], [5.864, 2.932, 14.394], [2.862, 3.778, 9.513], [4.357, 10.012, 8.657], [9.771, 6.56, 7.883], [8.386, 7.133, 10.266], [6.4, 3.652, 7.849], [5.002, 7.804, 5.806], [8.697, 2.614, 5.322], [0.393, 7.769, 10.14], [8.28, 0.032, 5.349], [10.341, 0.298, 9.845], [7.825, 0.64, 9.634], [2.146, 4.429, 12.132], [9.067, 0.024, 8.83], [7.188, 8.05, 10.912], [0.237, 5.709, 13.552], [6.719, 10.214, 5.753], [3.318, 1.574, 5.495], [5.481, 2.404, 7.278], [7.375, 6.058, 18.281], [7.63, 0.588, 11.244], [8.514, 4.124, 5.88], [2.31, 0.699, 9.405], [6.064, 8.851, 5.128], [5.778, 2.91, 10.981], [5.778, 5.679, 13.991], [1.253, 4.799, 7.59], [1.785, 5.722, 13.199], [6.285, 2.403, 22.16], [8.785, 9.397, 19.854], [7.75, 2.4, 23.553], [10.174, 7.628, 20.356], [10.141, 4.213, 20.294], [1.032, 5.903, 22.163], [1.033, 9.407, 22.16], [1.035, 2.406, 22.17], [9.008, 9.416, 21.962], [3.796, 7.657, 23.919], [7.555, 7.696, 14.438], [2.024, 2.442, 18.178], [7.63, 4.201, 20.032], [6.602, 4.148, 23.982], [3.759, 9.417, 21.964], [0.825, 0.609, 18.504], [4.899, 0.695, 20.082], [3.795, 4.155, 23.93], [5.172, 7.651, 22.453], [7.755, 5.9, 23.552], [0.34, 3.876, 16.491], [1.358, 7.656, 23.972], [9.011, 2.404, 21.971], [5.166, 0.653, 22.452], [6.177, 4.221, 18.545], [7.357, 9.301, 18.274], [2.398, 7.642, 20.139], [10.416, 0.656, 22.455], [4.844, 9.224, 18.239], [6.217, 7.661, 18.817], [3.49, 9.422, 19.76], [6.608, 7.651, 23.978], [3.501, 5.878, 19.81], [6.21, 0.502, 18.461], [7.755, 9.404, 23.549], [3.48, 2.472, 19.713], [10.163, 0.579, 20.284], [6.005, 1.054, 16.458], [2.505, 5.903, 23.549], [6.282, 9.402, 22.163], [2.503, 2.404, 23.557], [9.042, 4.155, 23.926], [2.392, 0.646, 19.893], [1.351, 0.653, 23.981], [4.847, 6.05, 18.245], [4.892, 4.228, 20.297], [2.108, 5.982, 18.14], [7.627, 0.56, 20.052], [9.042, 0.652, 23.927], [10.096, 5.987, 18.314], [4.592, 2.903, 18.113], [8.756, 5.909, 19.862], [6.599, 0.653, 23.978], [2.111, 9.255, 18.163], [3.793, 0.656, 23.926], [1.354, 4.157, 23.984], [10.42, 7.656, 22.45], [8.639, 2.364, 19.891], [0.919, 7.644, 18.765], [10.419, 4.152, 22.458], [7.647, 7.665, 20.242], [9.009, 5.906, 21.966], [9.047, 7.657, 23.919], [3.762, 5.901, 21.966], [2.504, 9.408, 23.547], [3.76, 2.408, 21.971], [5.167, 4.149, 22.457], [6.759, 4.084, 16.573], [6.283, 5.899, 22.167], [0.779, 4.127, 18.571], [4.908, 7.646, 20.346], [10.015, 2.376, 18.478], [2.743, 5.584, 14.483], [0.457, 2.241, 14.203], [0.465, 0.825, 16.482], [8.676, 1.277, 12.184], [10.128, 9.278, 18.347], [6.862, 2.473, 15.899], [9.782, 3.646, 12.334], [7.146, 2.345, 18.47], [9.617, 10.169, 13.996], [2.338, 4.188, 19.985], [8.535, 1.935, 15.626], [4.941, 8.244, 13.975], [7.609, 9.476, 11.64], [8.943, 5.904, 15.724], [3.087, 3.202, 15.803], [3.696, 7.265, 16.103], [4.04, 10.144, 12.694], [10.298, 2.325, 15.81]]}, "structure_after_r2SCAN": {"cell_angstrom": [10.5, 10.5, 29.0], "elements": "O O O O Si O Si O O O O O Si O O Si Si Si O Si Si O O O Si O Si O O Si O O O Si O O O O O Si Si O O Si O O O O O Si Si O O O O O O Si Si O Si O O O Si Si O O Si O O Si O Hf Hf O O O O O O O O O O O O Hf O O Hf Hf O O O Hf Hf O O Hf O Hf Hf O Hf Hf Hf Hf O O Hf O Hf O O O O O O O O O O Hf O O O O Hf Hf Hf Hf O O O O Hf O Hf O O Hf O O O O O O O Ge Ba O Ba O O O O Ba Ba Ba Ba Ge", "tags": "010011110010000101000110111100010010000011101100100010111111000110101101212112222211122112221222111211121121112222121111211121222112122222212111111111111111111111", "positions_angstrom": [[7.958, 3.794, 7.377], [6.182, 8.52, 9.719], [5.118, 6.359, 5.076], [9.864, 5.05, 5.826], [2.879, 9.738, 9.22], [0.541, 2.833, 9.265], [2.728, 3.342, 11.083], [8.134, 4.303, 13.87], [9.252, 0.925, 7.528], [0.346, 1.408, 5.395], [4.22, 2.833, 11.383], [6.62, 9.999, 7.39], [1.799, 3.466, 8.339], [5.679, 4.941, 7.165], [5.818, 0.955, 5.218], [1.405, 8.234, 11.37], [1.825, 1.175, 6.072], [6.271, 7.257, 13.627], [1.164, 7.209, 6.283], [4.845, 2.131, 5.768], [5.746, 4.946, 5.533], [6.223, 3.433, 9.458], [6.351, 7.209, 11.957], [1.703, 10.051, 6.078], [0.998, 1.423, 9.976], [2.178, 7.004, 12.071], [6.587, 4.252, 13.565], [6.486, 4.001, 11.922], [5.318, 7.782, 7.406], [0.31, 5.913, 6.857], [3.46, 8.271, 5.732], [1.699, 2.049, 11.322], [8.858, 8.914, 8.557], [5.643, 9.071, 8.34], [2.766, 8.985, 10.638], [2.117, 8.838, 8.157], [7.311, 4.863, 5.068], [4.976, 3.59, 5.016], [1.847, 2.175, 7.36], [2.095, 8.552, 6.558], [9.567, 7.565, 9.202], [0.828, 9.286, 12.386], [6.157, 1.347, 11.308], [9.296, 1.217, 5.898], [5.888, 2.905, 14.23], [2.891, 3.77, 9.474], [4.357, 10.012, 8.657], [9.771, 6.56, 7.883], [8.391, 7.146, 10.266], [6.4, 3.652, 7.849], [5.002, 7.804, 5.806], [8.697, 2.614, 5.322], [0.414, 7.754, 10.096], [8.28, 0.032, 5.349], [10.349, 0.302, 9.835], [7.819, 0.627, 9.611], [2.16, 4.465, 12.037], [9.076, 0.021, 8.831], [7.18, 8.048, 10.903], [0.24, 5.761, 13.392], [6.719, 10.214, 5.753], [3.318, 1.574, 5.495], [5.481, 2.404, 7.278], [7.332, 6.058, 18.036], [7.633, 0.598, 11.223], [8.514, 4.124, 5.88], [2.298, 0.716, 9.331], [6.064, 8.851, 5.128], [5.794, 2.931, 10.964], [5.863, 5.675, 13.962], [1.253, 4.799, 7.59], [1.797, 5.759, 13.098], [6.208, 2.408, 21.903], [8.731, 9.393, 19.601], [7.673, 2.406, 23.296], [10.095, 7.636, 20.097], [10.066, 4.198, 20.038], [0.955, 5.908, 21.906], [0.956, 9.413, 21.903], [0.958, 2.411, 21.913], [8.931, 9.421, 21.706], [3.72, 7.662, 23.662], [7.654, 7.734, 14.259], [1.97, 2.438, 17.956], [7.565, 4.193, 19.78], [6.526, 4.154, 23.725], [3.683, 9.422, 21.707], [0.768, 0.62, 18.264], [4.826, 0.701, 19.826], [3.718, 4.16, 23.673], [5.096, 7.656, 22.197], [7.678, 5.905, 23.295], [0.325, 3.888, 16.272], [1.281, 7.661, 23.715], [8.934, 2.409, 21.714], [5.09, 0.658, 22.195], [6.129, 4.226, 18.311], [7.331, 9.285, 18.009], [2.328, 7.64, 19.908], [10.34, 0.661, 22.198], [4.806, 9.23, 17.994], [6.177, 7.659, 18.575], [3.436, 9.414, 19.515], [6.531, 7.656, 23.721], [3.449, 5.872, 19.572], [6.162, 0.473, 18.236], [7.678, 9.41, 23.292], [3.426, 2.465, 19.471], [10.085, 0.595, 20.02], [5.985, 0.993, 16.215], [2.428, 5.908, 23.292], [6.205, 9.408, 21.907], [2.426, 2.41, 23.3], [8.965, 4.16, 23.669], [2.323, 0.62, 19.632], [1.274, 0.658, 23.724], [4.798, 6.047, 17.993], [4.828, 4.232, 20.039], [2.064, 5.977, 17.901], [7.555, 0.545, 19.8], [8.965, 0.658, 23.67], [10.058, 5.977, 18.093], [4.538, 2.913, 17.863], [8.693, 5.904, 19.623], [6.522, 0.658, 23.721], [2.094, 9.203, 17.878], [3.716, 0.661, 23.669], [1.277, 4.162, 23.727], [10.343, 7.661, 22.193], [8.581, 2.352, 19.634], [0.87, 7.637, 18.538], [10.342, 4.158, 22.201], [7.578, 7.666, 20.002], [8.932, 5.911, 21.709], [8.97, 7.662, 23.662], [3.685, 5.906, 21.709], [2.427, 9.413, 23.29], [3.683, 2.413, 21.715], [5.09, 4.155, 22.2], [6.769, 4.069, 16.36], [6.207, 5.904, 21.91], [0.731, 4.128, 18.352], [4.839, 7.649, 20.08], [9.951, 2.37, 18.199], [2.748, 5.631, 14.376], [0.461, 2.301, 14.005], [0.458, 0.804, 16.23], [8.694, 1.273, 12.142], [10.097, 9.283, 18.101], [6.867, 2.43, 15.752], [9.817, 3.667, 12.2], [7.091, 2.328, 18.205], [9.496, 10.098, 14.008], [2.279, 4.19, 19.746], [8.534, 1.891, 15.451], [5.013, 8.233, 13.984], [7.547, 9.49, 11.626], [8.95, 5.879, 15.596], [3.088, 3.322, 15.647], [3.564, 7.413, 16.028], [4.266, 10.098, 12.648], [10.295, 2.33, 15.603]]}, "run_times": ["melt and quench of 2 cells with the learned potential PET-MAD, 64 runs (162 atoms): 2,371 to 5,927 s each on 4 vCPUs (AMD EPYC, Intel Xeon).", "r²SCAN relaxation, 126 runs (162 atoms): 121 to 983 s each on 16 vCPUs (AMD EPYC, Intel Xeon).", "HSE06 single point, 4 runs (162 atoms): 377 to 1,024 s each on 16 vCPUs (AMD EPYC, Intel Xeon).", "r²SCAN relaxation (162 atoms): 635 s on 16 vCPUs (AMD EPYC)."]}